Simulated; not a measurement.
{"formula": "Pu3Co", "space_group": "Cmcm", "property": "surface energy and work function", "of": {"face": "(0 2 1)", "termination": "Pu, with PuCo at 1.90 Å beneath it as cut"}, "method": {"name": "r²SCAN on a slab", "program": "dft", "known_error": "In our r²SCAN tests on four faces of Fe and Ni, work functions were 0.25 to 1.0 eV too low, and Fe's mean surface energy matched measurement; other magnets' are untested."}, "notes": ["The slab was started in the crystal's magnetic order, and no other was tried at the face.", "Its f electrons can settle in other orbitals than the crystal's, which isn't checked directly. In our tests that moved a metal's surface energy by about 0.1 J/m², and made an oxide's far too high.", "The surface stress is rough: in our test on one face of a metal, it went from 0.8 to 1.9 N/m with the mesh and the thickness.", "The moments are sizes, for each element's outermost atoms, however deep those lie. Each is within a sphere whose radius is about 0.4 of its atom's shortest bond, so a change in that bond at the face changes the value by that alone.", "The cut isn't flat, but goes round some atoms.", "The cut breaks 39.4 Pu–Pu (3.37 to 3.50 Å) and 10.5 Pu–Co (3.25 to 3.60 Å) bonds per nm², for the two new faces together.", "The slab is bare and stoichiometric. A learned potential (PET-OMat) chose its cut and starting positions, from which r²SCAN relaxed it, with its middle held. A reconstruction may have been missed, and no other thickness was tried.", "The values leave out spin–orbit coupling.", "The remaining notes are on the crystal's structure and ground state.", "A partly filled 5f shell has several states in r²SCAN, and a calculation can end in one that is up to 0.1 eV per atom above the lowest, with another gap and another ranking of the magnetic orders. In our tests, r²SCAN's volumes for metals with moments on plutonium ran from 6% too small to 10% too large.", "The ground state's moments on plutonium are the spins alone, without the orbital moments that spin–orbit coupling brings. The real moments on plutonium, and their order, may be quite different, and in many such metals they vanish.", "DFT can miss strong correlation in the 5f bands of plutonium, so the real states at the Fermi level may be quite different.", "r²SCAN can give a metal moments that are too large, or that the real one lacks, and can choose the wrong order."], "caution": "Some of these results are doubtful; see the notes after them.", "structure": {"cell": {"a": 3.496, "b": 11.691, "c": 9.204}, "sites": [["Pu", "4c", 0, 0.0761, 0.25], ["Pu", "8f", 0, 0.3636, 0.0603], ["Co", "4c", 0, 0.7684, 0.25]], "relaxed_in": "r²SCAN", "starting_structure": "a measured one from the Crystallography Open Database", "slab": {"atoms": 48, "thickness_A": 14.8, "surface_cell": {"a": 3.5, "b": 21.81, "gamma": 90.0}}}, "values": {"surface_energy_J_per_m2": 1.11, "work_function_eV": 2.62, "tensile_surface_stress_averaged_over_directions_N_per_m": 0.8, "outer_atoms_move_out_from_slab_middle_A": {"Pu": -0.27}, "moment_within_spheres_of_topmost_atoms_μB": {"Pu": 5.17, "Co": 1.07}, "their_moment_within_spheres_in_the_crystal_μB": {"Pu": 4.96, "Co": 1.2}}, "ground_state": {"method": "r²SCAN", "program": "dft", "energy_above_hull_meV_per_atom": 0, "magnetic_order": "antiferromagnetic"}, "notes_on_the_results": {"notes": ["The final run, on a finer mesh than the relaxation's, leaves forces of up to 0.12 eV/Å, so the moves are rough.", "Another cut of this face gives 1.17 J/m².", "The remaining notes are on the crystal's structure and ground state.", "Its volume ends 7% larger and its cell's b ends 7% longer than in the measured structure from which it began, which is beyond the usual error."]}, "run_times": {"this_property": ["The learned potential PET-OMat, first guess at the structure, which DFT may not use (16 atoms): 11 s on 4 vCPUs (AMD EPYC).", "The learned potential PET-OMat, screening and relaxations of candidate slabs, 3 runs (at most 96 atoms): from 53 s (1 face) to 4.7 min (13 faces) on 16 vCPUs, summing to 7.2 min.", "r²SCAN relaxation in a fixed cell (16 atoms, 44 k-points, spin-polarised, cell with vacuum, 6 steps): 98 min on 4 vCPUs (Intel Xeon Platinum 8375C).", "r²SCAN relaxation in a fixed cell (48 atoms, 22 k-points, spin-polarised, cell with vacuum, 6 steps): 1.8 h on 32 vCPUs (Intel Xeon).", "r²SCAN relaxation in a fixed cell (48 atoms, 22 k-points, spin-polarised, cell with vacuum, 12 steps): 5.2 h on 16 vCPUs (AMD EPYC).", "r²SCAN single point (16 atoms, 96 k-points, spin-polarised, cell with vacuum): 49 s on one H100 GPU.", "r²SCAN single point, 2 runs (16 atoms, spin-polarised): 8.2 min (576 k-points) and 12 min (672 k-points) on 16 vCPUs (AMD EPYC).", "r²SCAN single point, 2 runs (48 atoms, 48 k-points, spin-polarised, cell with vacuum): 32 to 71 min each on 32 vCPUs (AMD EPYC).", "r²SCAN relaxation in a fixed cell, with its SCF unconverged, 2 runs (32 atoms, 44 k-points, spin-polarised, cell with vacuum): 23 to 37 min each on 16 vCPUs (AMD EPYC).", "r²SCAN relaxation in a fixed cell, with its SCF unconverged (48 atoms, 22 k-points, spin-polarised, cell with vacuum): 26 min on 32 vCPUs (AMD EPYC).", "r²SCAN relaxation in a fixed cell, out of memory, 2 runs (spin-polarised, cell with vacuum): 4 s (32 atoms, 44 k-points) and 4 s (48 atoms, 22 k-points) on 32 vCPUs (AMD EPYC).", "r²SCAN single point, with its SCF unconverged (48 atoms, 48 k-points, spin-polarised, cell with vacuum): 45 min on 32 vCPUs (AMD EPYC).", "r²SCAN single point, out of memory (48 atoms, 48 k-points, spin-polarised, cell with vacuum): 4 s on 32 vCPUs (AMD EPYC).", "Together these used 265 vCPU-hours and 49 s of an H100.", "These runs were for 4 cuts of its faces together."]}}